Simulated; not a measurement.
{"fragment": "PH3", "formula": "PH3", "face": "hexagonal MoSi₂(10-11)", "about": "Part of a network of reactions for the thermal atomic layer deposition of MoSi2 on itself. The slab was cut from the crystal at rev-vdW-DF2's lattice (a = 4.612, c = 6.600 Å), and is 6.8 Å thick, with its lowest 45% of atoms held and Si outermost. In rev-vdW-DF2 it had the lowest surface energy, by only 0.7%, of 24 endings of 6 low-index faces that aren't polar, each in its smallest cell, at chemical potentials midway between those of the film's equilibria with its two neighbouring solids. In rev-vdW-DF2's tests of this slab with Cl, CO and an adatom, a finer k-mesh than the energies' moved an energy of adsorption by up to 0.02 eV (1.5%), a wider cell (where the site was the same) by 0.02 eV (1.3%), and more held layers by 0.03 eV (2.0%), where the percentages are of those energies' mean size. The solid MoSi2 of a cycle's reactions is the usual form, against which this one's static energy is +0.028 eV an atom in rev-vdW-DF2. The film is taken to be this form of the crystal, though it may grow in another, or be amorphous.", "method": "Plane-wave PAW DFT. rev-vdW-DF2 made the structures and vibrations, from starts that learned potentials proposed, and r²SCAN+rVV10, optB88-vdW and RPBE are single points on those structures. optB88-vdW is close kin to rev-vdW-DF2, so their agreement shows little, and RPBE has no dispersion, so it binds large fragments too weakly. A star marks what is adsorbed. Each fragment is alone in its cell on a clean face, where a film that grows is crowded and rough. Energies are electronic, with no zero-point energy unless they say so. The slab is Mo18Si42, with its lowest 27 atoms held, in a cell of 1.07 nm² by 22.5 Å, with a dipole correction. Its k-mesh is 2×2 shifted for structures and 3×3 for energies, which are extrapolated from a Gaussian smearing of 0.2 eV. Each energy had a search for lower electronic states. rev-vdW-DF2's also tested for a magnet, and the other methods have spin only where it found one. Free molecules and solids were relaxed in rev-vdW-DF2 too, in cells and meshes of their own, and each method has one cutoff for them and the slab. Atoms count as bonded within 1.22 times the sum of their covalent radii plus 0.1 Å, and hollows of different stacking aren't told apart. Wavenumbers are with the slab held still, so by the reduced mass the stretch of a bond to one of its atoms is too low, by up to about half where that atom is much the lighter.", "search": "The learned potential PET-MAD relaxed 32 starts, which were made by docking it at random sites. It then tried 16 changes to the lowest. Another learned potential relaxed 96 more starts. DFT relaxed 3 of the proposed structures.", "known_errors": ["Against 9 binding energies of H, O and small molecules on Ru, Rh and Ir, derived from measurements, the mean absolute error was 0.33 eV (29% of the mean size) in rev-vdW-DF2, 0.49 (43%) in r²SCAN+rVV10, 0.33 (29%) in optB88-vdW and 0.29 (25%) in RPBE. In rev-vdW-DF2, all of them were too strong. RPBE's error is mostly that of NH₃ and two alkanes, which it binds too weakly or not at all. In rev-vdW-DF2, 7 differences between them of over 0.2 eV (0.61 on average) were 25% off, and 100% had the right sign. So rev-vdW-DF2 missed our pass mark (0.2 eV and 25%, with differences under 50% off and 85% right in sign). Trends between faces are barely tested. No measured case had a halogen, a precursor or a large ligand, or was on Mo or a compound.", "A random 75 early fragments were searched again, about three times as hard and from another seed. In rev-vdW-DF2 that found a state over 0.1 eV lower (3% of a mean formation energy) in 6 of them, by at most 0.8 eV. The larger ones among them had had about 50 to 65 starts on PET-MAD, where later ones have 112."], "first_starts_that_became_something_else_on_PET-MAD": {"PH2* + H*": 1}, "adsorption_energy_eV": {"reaction": "PH3(g) → PH3*", "rev-vdW-DF2": -1.01, "r²SCAN+rVV10": -1.13, "optB88-vdW": -0.95, "RPBE": -0.44, "range": "0.69 eV, 78% of their mean size (0.18 eV without RPBE)", "signs": "agree"}, "desorption": {"about": "Whole, by detailed balance with an ideal gas, assuming that every collision sticks with no barrier, on 15 sites a nm². It may react sooner. The adsorbate's atoms vibrate harmonically on a rigid slab, with imaginary modes and those under 50 cm⁻¹ raised to that, which understates the entropy of what is loosely bound.", "°C": [200, 300, 400], "rev-vdW-DF2_zero_point_change_on_adsorbing_eV": 0.11, "free_energy_of_adsorption_at_10_Pa_eV": {"rev-vdW-DF2": [0.24, 0.49, 0.73], "r²SCAN+rVV10": [0.12, 0.37, 0.61], "optB88-vdW": [0.31, 0.55, 0.79], "RPBE": [0.82, 1.06, 1.3]}, "log10_rate_constant_per_s": {"rev-vdW-DF2": [6.7, 8.4, 9.5], "r²SCAN+rVV10": [5.5, 7.3, 8.6], "optB88-vdW": [7.4, 8.9, 10.0], "RPBE": [12.8, 13.4, 13.8], "range": [7.3, 6.1, 5.2], "range_without_RPBE": [1.9, 1.6, 1.4]}}, "in_rev-vdW-DF2": {"bonded": "P to 1 Mo", "bonds_to_the_slab_Å": {"P1–Mo(s)": [2.48]}, "own_bonds_Å": {"P1–H2": 1.43, "P1–H3": 1.44, "P1–H4": 1.42}, "bader_charge_e": -0.01, "bader_charges_e": {"P1": 1.36, "H2": -0.46, "H3": -0.46, "H4": -0.45}, "work_function_eV": {"clean": 5.07, "with_it": 4.64}, "d_band_centre_of_the_bonded_atoms_when_clean_eV": -0.1, "largest_move_of_a_slab_atom_Å": 0.21, "wavenumbers_cm-1": "92 121 265 289 550 607 1003 1051 1067 2229 2284 2322", "poses_and_their_eV_above_it_on_the_structures_mesh": [["P to 1 Mo", 0.0], ["P to 1 Mo and 1 Si", 0.27], ["P to 1 Si", 0.37]], "structure_Å": "P1 0.00 0.00 1.35; H2 -0.09 -1.33 1.88; H3 1.20 0.38 2.04; H4 -0.92 0.64 2.23; Mo(s) -0.14 0.38 -1.09"}, "run_times": ["a search for a fragment's poses with the learned potential PET-MAD (64 atoms): 142 s on 16 vCPUs (AMD EPYC).", "relaxations with a learned potential, and not DFT (64 atoms): 14 s on one shared H100.", "rev-vdW-DF2 relaxation of a slab, 4 runs (60 to 64 atoms): 35 to 178 s each on 16 vCPUs (AMD EPYC, Intel Xeon).", "rev-vdW-DF2 single point on a slab, with a search for lower electronic states, 3 runs (60 to 64 atoms): 17 to 202 s each on 16 vCPUs (AMD EPYC).", "r²SCAN+rVV10 single point on a slab, with a search for lower electronic states, 2 runs (60 to 64 atoms): 61 to 88 s each on 16 vCPUs (AMD EPYC).", "optB88-vdW single point on a slab, with a search for lower electronic states, 2 runs (60 to 64 atoms): 36 to 101 s each on 16 vCPUs (Intel Xeon).", "RPBE single point on a slab, with a search for lower electronic states, 2 runs (60 to 64 atoms): 34 to 36 s each on 16 vCPUs (Intel Xeon).", "rev-vdW-DF2 force constants of an adsorbate by finite differences in the DFT code (64 atoms): 258 s on 16 vCPUs (AMD EPYC)."]}